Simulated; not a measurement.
{"formula": "Mn4Co3Pt", "space_group": "Pmmm", "property": "magnetic ground state among collinear orders", "method": {"name": "r²SCAN", "program": "dft", "known_error": "On metals of V to Ni other than oxides and halides in our tests, it told rightly whether a magnet has a net moment or is an antiferromagnet in 82 of 96, made strong magnets' net moments 14% too large on average, and gave moments to 13 of 22 that have no magnetic order. Its competing phases and elements may have used any of our builds. Put on one zero, their energies agreed within 0.13 meV per atom in nine of ten, but about one magnetic run in fifty ended in another state."}, "notes": ["The moments are spins alone, and a site's is that within a sphere whose radius is about 0.4 of its atom's shortest bond.", "A label such as Mn1 counts that element's sites, in the structure's order.", "The values with spin–orbit coupling rest on a further run, with no atom moved and the spins started along c. All the others leave it out.", "The polarisation is averaged over about 0.1 eV.", "Moments that are too large can reverse the polarisation's sign, as they do in iron.", "r²SCAN puts the magnetic metals Cr, Fe and Co too low in energy beside many of their compounds, so one that has been made can seem unstable, most of all where that element is among its competing phases.", "In our tests r²SCAN made most magnetic metals' net moments too large, a few by over half. A weak moment can be several times too large, and even a large one may not be real.", "r²SCAN's large moments on Mn made several metals' volumes over 5% too large in our tests."], "caution": "Some of these results are doubtful; see the notes after them.", "structure": {"cell": {"a": 2.916, "b": 4.15, "c": 8.231}, "sites": [["Mn", "1a", 0, 0, 0], ["Mn", "1c", 0, 0, 0.5], ["Mn", "2r", 0, 0.5, 0.2345], ["Co", "1f", 0.5, 0.5, 0], ["Co", "2s", 0.5, 0, 0.2473], ["Pt", "1h", 0.5, 0.5, 0.5]], "relaxed_in": "r²SCAN", "starting_structure": "a calculated one from the Alexandria database"}, "values": {"magnetic_order": "ferromagnetic", "kind_of_order_is_decided_in_this_method": true, "net_moment_μB_per_formula_unit": 17.12, "magnetisation_T": 2.0, "site_moments_μB": {"Mn1": 3.23, "Mn2": 3.42, "Mn3": 3.27, "Co1": 1.19, "Co2": 1.39, "Pt": 0.37}, "spin_polarisation_at_fermi_level_percent": 84, "with_spin_orbit": {"sizes_of_spin_moments_μB": {"Mn": {"from": 3.23, "to": 3.4}, "Co": {"from": 1.2, "to": 1.41}, "Pt": 0.35}, "net_spin_moment_μB_per_formula_unit": 17.09}, "without_it_on_the_same_k_points": {"sizes_of_spin_moments_μB": {"Mn": {"from": 3.23, "to": 3.4}, "Co": {"from": 1.2, "to": 1.4}, "Pt": 0.37}, "net_spin_moment_μB_per_formula_unit": 17.07}, "list_of_orders": [{"order": "parallel spins", "energy_meV_per_magnetic_atom": 0}, {"order": "spins opposed in none of the Co1–Mn3 pairs at 2.42 Å, none of the Co2–Mn1 pairs at 2.50 Å, none of the Co1–Mn1 pairs at 2.54 Å and all of the Co2–Mn2 pairs at 2.54 Å", "energy_meV_per_magnetic_atom": 69}, {"order": "spins opposed in none of the Co1–Mn3 pairs at 2.42 Å, none of the Co2–Mn1 pairs at 2.50 Å, half of the Co1–Mn1 pairs at 2.54 Å and none of the Co2–Mn2 pairs at 2.54 Å", "energy_meV_per_magnetic_atom": 79}, {"order": "spins opposed in all of the Co1–Mn3 pairs at 2.42 Å, all of the Co2–Mn1 pairs at 2.50 Å, none of the Co1–Mn1 pairs at 2.54 Å and none of the Co2–Mn2 pairs at 2.54 Å", "energy_meV_per_magnetic_atom": 120}]}, "ground_state": {"method": "r²SCAN", "program": "dft", "energy_above_hull_meV_per_atom": 85}, "notes_on_the_results": {"notes": ["By their coarse meshes of k-points, the list's energies can be several meV off.", "This is the lowest state found from 39 collinear starts. The list's distances and energies, per Mn or Co atom, are from rougher runs with fewer k-points, on the structure relaxed from parallel spins. With the two compared states relaxed and with the full k-points, the best other state of this shape (spins opposed in none of the Co1–Mn3 pairs at 2.42 Å, none of Co2–Mn1 at 2.50 Å, half of Co1–Mn1 at 2.54 Å and none of Co2–Mn2 at 2.54 Å) lies 43 meV per Mn or Co atom higher. One opposed order ends in a cell of another shape, which differs from this one by a strain of up to 23%, and lies 22 meV per Mn or Co atom above this state. That isn't a coupling of the spins. The list leaves out further states, from +96 up.", "The best other state, which lay at +79 meV per Mn or Co atom in the rougher runs, has relaxed into a structure that differs from the ground state's by a strain of up to 8.9% and shifts of up to 0.04 Å. A start with parallel spins that is relaxed from there reaches no clearly lower form."]}}